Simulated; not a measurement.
{"formula": "LiSrIn2Br5", "space_group": "Cmc2_1", "property": "relaxed structure and formation energy", "method": {"name": "r²SCAN+rVV10", "program": "dft"}, "notes": ["A learned potential took the relaxation's first steps, and DFT finished it. No distortion of lower symmetry was looked for, except any that an order of spins or orbitals brings, so the crystal may be unstable against one.", "The hull is built from a list of measured and predicted phases of these elements, in the same method. Most of those were relaxed by a learned potential and then loosely by DFT, which in a few left the potential's cell as it was.", "A label such as In1 counts that element's sites, in the structure's order.", "The formation energy is relative to bcc Li, fcc Sr (ferromagnetic in r²SCAN+rVV10, unlike the real metal; the moments lower that metal by about 8 meV per Sr atom), fcc In and solid Br₂.", "Our list of phases has no other structure of this formula, so none was compared.", "The gap of a halide in r²SCAN+rVV10 is typically 25 to 35% too narrow, by our tests."], "values": {"formation_energy_eV_per_atom": -1.485, "energy_above_hull_meV_per_atom": 41, "cohesive_energy_eV_per_atom": 3.29, "band_gap_eV": 2.42, "gap_is_direct": false, "least_direct_gap_eV": 2.52, "density_g_per_cm3": 4.27, "volume_Å3_per_atom": 31.25, "magnetic_order": "none", "dimensions_of_bonding": 3, "is_polar": true, "nearest_neighbours_Å": {"Li–Br": 2.47, "Sr–Br": 3.02, "In–Br": 3.19}, "neighbours": {"Li": "4 Br (1 at 2.47, 2 at 2.55 and 1 at 2.64 Å) [LiBr₄, with angles of 100, 101, 113 and 124°]", "Sr": "6 Br (3 at 3.02, 2 at 3.04 and 1 at 3.08 Å) [SrBr₆ octahedron, angles 82 to 96°]", "In1": "7 Br at 3.19 to 3.73 Å [1 more Br at 3.92 Å]", "In2": "8 Br at 3.24 to 3.78 Å", "Br1": "1 Li at 2.47 Å and 4 In (2 at 3.19 and 2 at 3.24 Å)", "Br2": "1 Sr at 3.02 Å and 4 In (2 at 3.28 and 2 at 3.30 Å)", "Br3": "1 Li at 2.64 Å, 2 Sr at 3.04 Å and 3 In (1 at 3.73 and 2 at 3.78 Å)", "Br4": "2 Sr at 3.02 Å (96° apart) and 3 In (2 at 3.48 and 1 at 3.53 Å)", "Br5": "2 Li at 2.55 Å (124° apart), 1 Sr at 3.08 Å and 1 In at 3.36 Å"}, "shortest_distances_of_other_pairs_Å": {"Li–Sr": 3.9}, "lowest_mixture_of_other_formulas": [{"formula": "LiSrBr3", "space_group": "Pnma", "share_of_atoms": 0.556, "formation_energy_eV_per_atom": -2.155, "structure_is_from": "our own calculations"}, {"formula": "InBr", "space_group": "Cmcm", "share_of_atoms": 0.444, "formation_energy_eV_per_atom": -0.741, "structure_is_from": "the Materials Project"}], "energy_above_that_mixture_meV_per_atom": 41}, "structure": {"cell": {"a": 4.49, "b": 18.762, "c": 13.356}, "sites": [["Li", "4a", 0, 0.0473, 0], ["Sr", "4a", 0, 0.2978, 0.4026], ["In", "4a", 0, 0.3787, 0.0997], ["In", "4a", 0, 0.4009, 0.7494], ["Br", "4a", 0, 0.0104, 0.6659], ["Br", "4a", 0, 0.1376, 0.4197], ["Br", "4a", 0, 0.1826, 0.054], ["Br", "4a", 0, 0.2127, 0.752], ["Br", "4a", 0, 0.4616, 0.4108]], "relaxed_in": "r²SCAN+rVV10", "before_relaxation": {"source": "a calculated one from the Alexandria database", "space_group": "Cmc2_1", "cell": {"a": 4.493, "b": 19.14, "c": 14.319}, "sites": [["Li", "4a", 0, 0.0522, 0], ["Sr", "4a", 0, 0.2964, 0.3948], ["In", "4a", 0, 0.3746, 0.0959], ["In", "4a", 0, 0.4094, 0.7612], ["Br", "4a", 0, 0.0078, 0.6558], ["Br", "4a", 0, 0.1385, 0.4226], ["Br", "4a", 0, 0.1859, 0.0389], ["Br", "4a", 0, 0.2143, 0.7512], ["Br", "4a", 0, 0.4584, 0.4101]]}}, "notes_on_the_results": {"notes": ["Through its 4 Br, Li shares edges with 2 Sr and 2 In, and corners with 2 Li (Li–Br–Li 124°) and 5 In. Through its 6 Br, Sr shares edges with 2 Li, 2 Sr and 6 In, and corners with 5 In. Through its 7 Br, In1 shares faces with 2 In, edges with 3 Sr and 4 In, and corners with 3 Li, 2 Sr and 4 In. Through its 8 Br, In2 shares faces with 2 In, edges with 2 Li, 3 Sr and 4 In, and corners with 2 Li, 3 Sr and 4 In.", "No moments survive from a start with parallel spins.", "The band gap is indirect, from Γ to the zone-boundary point k = (0, 1, 0). The least direct gap lies at the zone-boundary point k = (0, 1, 0). Here k is in the reciprocal axes of the conventional cell."], "on_the_method": {"known_error": "On compounds with a large volume per atom in our tests, it missed measured formation enthalpies by 0.06 eV per atom and volumes by 1.7% on average. Its competing phases and elements may have used any of our builds. Put on one zero, their energies agreed within 0.13 meV per atom in nine of ten, but about one magnetic run in fifty ended in another state."}}, "run_times": {"relaxation_and_ground_state": ["The learned potential PET-MAD, first guess at the structure, which DFT may not use (18 atoms): 13 s on 4 vCPUs (AMD EPYC).", "r²SCAN+rVV10 single point (18 atoms, 20 k-points, spin-polarised): 56 s on 4 vCPUs (Intel Xeon).", "r²SCAN+rVV10 relaxation, 2 runs (18 atoms): 17 s (80 k-points, 2 steps) and 21 s (20 k-points, 8 steps) on 16 vCPUs (Intel Xeon).", "r²SCAN+rVV10 single point with band energies, 2 runs (18 atoms, 20 k-points): 6 s (bands at 10 k-points) and 37 s (bands at 54 k-points) on 16 vCPUs.", "Together these used 26 vCPU-minutes."]}}